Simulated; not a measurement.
{"formula": "Rb2Pu2O5", "space_group": "P4/mmm", "property": "Bader charges", "method": {"name": "r²SCAN+U (U = 1 eV on Pu), with Bader's analysis of the density", "program": "our DFT code", "known_error": "In our tests on over 100 crystals, our DFT code's and VASP's mean charges of an element differed by 0.01 e in the median, and by about 0.3 e at most, in perchlorates, where our DFT code's match a calculation with all the electrons."}, "notes": ["A Bader charge is not an oxidation state: in a salt it's usually smaller, and in an alloy it also counts how the atoms share the space.", "Our own script averages the atoms' charges, and gives any maximum of the density on a bond between two like atoms of a non-metal or metalloid to those atoms.", "The values leave out spin–orbit coupling.", "The remaining notes are on the crystal's structure and ground state.", "r²SCAN+U can choose the wrong magnetic order, or give one to a crystal that really has none."], "caution": "The crystal's structure or ground state is in some doubt; see the notes after the results.", "structure": {"cell": {"a": 4.33, "c": 9.051}, "sites": [["Rb", "1a", 0, 0, 0], ["Rb", "1b", 0, 0, 0.5], ["Pu", "2h", 0.5, 0.5, 0.2373], ["O", "1c", 0.5, 0.5, 0], ["O", "4i", 0, 0.5, 0.2722]], "relaxed_in": "r²SCAN+U (U = 1 eV on Pu)", "starting_structure": "a calculated one from the Materials Project"}, "values": {"mean_charges_e": {"Rb": 0.82, "Pu": 2.34, "O": -1.27}, "mean_basin_volumes_Å3": {"Rb": 24.4, "Pu": 19.5, "O": 16.4}}, "ground_state": {"method": "r²SCAN+U", "program": "our DFT code", "energy_above_hull_meV_per_atom": 122, "magnetic_order": "antiferromagnetic"}, "notes_on_the_results": {"notes": ["The remaining notes are on the crystal's structure and ground state.", "The ground state's moments on plutonium are the spins alone, without the orbital moments that spin–orbit coupling brings. The real moments on plutonium, and their order, may be quite different, or they may vanish.", "An order of the f orbitals strains the crystal by up to 0.6% and shifts atoms by up to 0.06 Å, which is averaged out in the structure that is given."]}, "run_times": {"this_property": ["Our DFT code, r²SCAN+U single point with Bader charges (18 atoms, 140 k-points, spin-polarised): 1.7 min on 16 vCPUs (Intel Xeon)."]}}